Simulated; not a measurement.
{"formula": "La2TiVO6", "space_group": "P2_1/c", "property": "magnetic ordering temperature, exchange couplings and magnons", "method": {"name": "r²SCAN+U (U = 1.4 eV on Ti and 1 eV on V) fit to collinear orders' energies, with a classical Monte Carlo", "program": "The DFT code and UppASD 6.0.2", "known_error": "On oxides and fluorides with a U it was mostly too low, and came within a quarter of the measured ordering temperature for 7 of 9 in our first test but only 1 of 11 in a second, where it gave 0.1 to 2 times the measured one, and it was far too high for a ferromagnetic iodide."}, "notes": ["The couplings are from the energies of collinear orders, with the relaxed crystal held. 17 runs were made, in cells of up to 40 atoms. The k-meshes have 16 to 36 points.", "The magnons are from linear spin-wave theory without anisotropy.", "The Curie–Weiss temperature is much rougher than an ordering temperature, and can have the wrong sign where couplings compete.", "A coupling's neighbours are the number of such pairs that an atom of its first site has, on average.", "With the same couplings, quantum spins S would have mean-field and Curie–Weiss temperatures (S + 1)/S times as large as these classical ones.", "With a U the couplings and magnons may still be too strong. Classical spins order too low, which can hide that in the temperature.", "The remaining notes are on the crystal's structure and ground state.", "In our tests on oxides, the gap in r²SCAN with a U missed measured ones by 0.5 eV on average, and was about as often too wide as too narrow.", "r²SCAN+U can choose the wrong magnetic order, or give one to a crystal that really has none."], "caution": "Some of these results are doubtful; see the notes after them.", "values": {"neel_temperature_K": 33, "mean_field_temperature_K": 50, "curie_weiss_temperature_K": -92, "model_keeps_the_order": true, "magnon_bandwidth_meV": 13, "fastest_magnon_speed_km_per_s": 7.6, "slowest_magnon_speed_km_per_s": 2.7, "mean_spins_with_what_they_induce_μB": {"V": 3.0}, "chief_couplings": [{"pair": "V–V", "distance_Å": 5.58, "neighbours": 2, "spins": "parallel", "J_meV": -1.19}, {"pair": "V–V", "distance_Å": 5.6, "neighbours": 8, "spins": "opposed", "J_meV": -2.3}, {"pair": "V–V", "distance_Å": 5.64, "neighbours": 2, "spins": "parallel", "J_meV": -2.15}, {"pair": "V–V", "distance_Å": 7.91, "neighbours": 2, "spins": "parallel", "J_meV": 0.14}, {"pair": "V–V", "distance_Å": 7.93, "neighbours": 2, "spins": "parallel", "J_meV": 0.45}]}, "structure": {"cell": {"a": 5.577, "b": 5.636, "c": 9.668, "beta": 125.15}, "sites": [["La", "4e", 0.2431, 0.0389, 0.7506], ["Ti", "2a", 0, 0, 0], ["V", "2d", 0.5, 0, 0.5], ["O", "4e", 0.1579, 0.2184, 0.4562], ["O", "4e", 0.2396, 0.7032, 0.4586], ["O", "4e", 0.3223, 0.0203, 0.2419]], "relaxed_in": "r²SCAN+U (U = 1.4 eV on Ti and 1 eV on V)", "starting_structure": "a calculated one from the Alexandria database"}, "ground_state": {"method": "r²SCAN+U", "program": "dft", "energy_above_hull_meV_per_atom": 0, "magnetic_order": "antiferromagnetic"}, "notes_on_the_results": {"notes": ["They are fitted to E = −Σ J e·e over pairs of unit vectors, so a positive J favours parallel spins. There are 6 couplings, out to 7.9 Å, which take in those of longer bonds. The fit misses the energies by 0.13 meV per spin, where those energies span 18 meV per spin.", "All of one atom's couplings add up to: V +12.9 meV. In such a sum each counts as positive where it favours this order. In the model, parallel spins lie 18 meV per spin above this order, with the structure held.", "In the model this order is stable against every small turn, so no spiral, canting or other order lies lower.", "Couplings that oppose this order cancel 34% of those that favour it. The Monte Carlo's figure is sensitive to errors in that share.", "The remaining notes are on the crystal's structure and ground state.", "The lowest calculated mixture of competing phases rests on the fitted energy of V, with which that metal's compounds are usually off by 0.1 eV for each of its atoms, and seldom by over 0.3. Alloys and other metal-rich compounds of V are left out in r²SCAN+U, and one of them might lower the mixture."]}, "run_times": {"this_property": ["r²SCAN+U single point, 16 runs (spin-polarised): from 12 s to 43 s (both of those: 40 atoms, 16 k-points) on 16 vCPUs (AMD EPYC), summing to 5.5 min.", "r²SCAN+U single point (20 atoms, 36 k-points, spin-polarised): 22 s on 4 vCPUs (AMD EPYC).", "UppASD, classical Heisenberg Monte Carlo temperature scan with the model's ground state and spin waves (2 spins and 16 couplings per cell, supercells of some thousands of spins): 20 s on 16 vCPUs (AMD EPYC).", "Together these used 96 vCPU-minutes."]}}